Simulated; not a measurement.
{"formula": "Ca4AgGa", "space_group": "C2/c", "property": "Bader charges", "method": {"name": "r²SCAN, with Bader's analysis of the density", "program": "our DFT code", "known_error": "In our tests on over 100 crystals, our DFT code's and VASP's mean charges of an element differed by 0.01 e in the median, and by about 0.3 e at most, in perchlorates, where our DFT code's match a calculation with all the electrons."}, "notes": ["Sites are numbered by element in the order of the structure's list, and are given only where an element's atoms differ by 0.05 e or more.", "A Bader charge is not an oxidation state: in a salt it's usually smaller, and in an alloy it also counts how the atoms share the space.", "Our own script averages the atoms' charges, and gives any maximum of the density on a bond between two like atoms of a non-metal or metalloid to those atoms.", "Electrons between the atoms, as in an electride, count as an atom's unless the density has a maximum there."], "structure": {"cell": {"a": 9.59, "b": 14.192, "c": 6.796, "beta": 124.26}, "sites": [["Ca", "8f", 0.1301, 0.1846, 0.0957], ["Ca", "8f", 0.1925, 0.4426, 0.2599], ["Ag", "4e", 0, 0.0039, 0.25], ["Ga", "4e", 0, 0.634, 0.25]], "relaxed_in": "r²SCAN", "starting_structure": "a calculated one from the Alexandria database"}, "values": {"mean_charges_e": {"Ca": 1.21, "Ag": -2.02, "Ga": -2.83}, "charges_of_unlike_sites_e": {"Ca1": 1.24, "Ca2": 1.18}, "mean_basin_volumes_Å3": {"Ca": 20.0, "Ag": 49.5, "Ga": 61.6}}, "ground_state": {"method": "r²SCAN", "program": "our DFT code", "energy_above_hull_meV_per_atom": 51, "magnetic_order": "none"}, "run_times": {"this_property": ["Our DFT code, r²SCAN single point with Bader charges (12 atoms, 240 k-points): 38 s on 16 vCPUs (Intel Xeon)."]}}